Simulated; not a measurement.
{"formula": "LiCl·H2O", "space_group": "Cmcm", "property": "point defect", "of": {"defect": "F on O's site"}, "method": {"name": "HSE06 supercell at one k-point, with the atoms held where r²SCAN left them after a search in PBEsol, and corrected for its size", "program": "VASP 6.6.1, with our DFT code for the band gap and the permittivities, and pydefect 0.10.1 for the correction"}, "notes": ["Charges from +1 to −1 were calculated, in a supercell of 80 atoms whose images lie 10.7 Å apart. There, at one mean-value k-point, away from Γ, VASP relaxed eleven defect structures with PBEsol, and then, with r²SCAN, the best at each charge that the defect held. A relaxation stops, often at its first step in the second functional, once it is predicted to gain under 4 meV more in the first or 8 meV in the second, and that gain is counted. One that runs out of steps may have up to 50 meV left. The size correction (after Kumagai and Oba) uses a static permittivity of 8.6 to 9.5 by axis.", "Only the nearest neighbours are listed, so longer bonds may be left out.", "The remaining notes are on the crystal's structure and ground state.", "The gap in r²SCAN is typically 20 to 30% too narrow, by our tests."], "caution": "Some of these results are doubtful; see the notes after them.", "structure": {"cell": {"a": 7.592, "b": 7.681, "c": 7.591}, "sites": [["Li", "4a", 0, 0, 0], ["Li", "4c", 0, 0.3197, 0.25], ["O", "8f", 0, 0.2652, 0.507], ["H", "16h", 0.1004, 0.3147, 0.5705], ["Cl", "8g", 0.2389, 0.0248, 0.25]], "relaxed_in": "r²SCAN", "starting_structure": "a measured one from the Crystallography Open Database"}, "values": {"host_band_gap_eV": 6.94, "stable_charges": [1, -1], "transition_levels": [{"charges": "+1/-1", "above_valence_band_eV": 3.31, "below_conduction_band_eV": 3.63}]}, "ground_state": {"method": "r²SCAN", "program": "our DFT code", "energy_above_hull_meV_per_atom": 0, "magnetic_order": "none"}, "notes_on_the_results": {"notes": ["VASP then ran HSE06 on three of the defect's structures and on the perfect cell, with the atoms held. Those are the states that were stable in r²SCAN or might become so, and the hybrid hasn't tested any other charge. The valence-band top is the perfect cell's highest level, moved by r²SCAN's step from its k-point to the true top, and the gap of 6.9 eV is HSE06's by our DFT code.", "As the Fermi level rises through the gap, the defect's charge goes from +1 to −1. (+1/−1) lies 3.31 eV above the valence-band top and 3.63 eV below the conduction-band bottom. It takes more than one electron at once (negative U), and there the charge 0 lies 1.55 eV higher.", "Counting from the valence-band top, the study from r²SCAN's energies, in the same gap, has (+1/−1) at 3.24 eV.", "At a charge of +1, it has 2 H at 1.22 to 1.36 Å, where O had 2 H at 0.98 Å. At a charge of −1, it has 1 H at 1.51 Å and 2 Li at 1.81 Å, where O had 2 H at 0.98 Å and 1 Li at 2.00 Å (of which 2 H are now 1.92 to 2.52 Å away), and lies 1.2 Å off the site, and 3 H atoms have moved 0.7 to 0.9 Å off their sites.", "At a charge of −1 at least one starting structure didn't settle, or rearranged the whole cell, and is left out.", "HSE06 often makes so wide a gap too narrow, by a few tenths of an eV or, in the widest, by over 2 eV, so levels may lie further from one edge or both than is given, and one just inside the true gap may be missed."], "on_the_method": {"known_error": "Twenty donors' levels were 0.13 eV from measured ones on average, but the eight deeper than 0.1 eV were 0.3 off and the worst 1.2."}}, "run_times": {"this_property": ["Our DFT code, r²SCAN single point (20 atoms, 36 k-points): 7 s on 4 vCPUs (AMD EPYC).", "Our DFT code, HSE06 single point with band energies (20 atoms, 32 k-points, bands at 1 k-point): 22 s on 16 vCPUs (AMD EPYC).", "Our DFT code, r²SCAN single point with band energies (20 atoms, 108 k-points, bands at 4 k-points): 10 s on 4 vCPUs (AMD EPYC).", "Our DFT code, r²SCAN DFPT Γ-point phonons, permittivity and Born charges with their ground state (20 atoms, 36 k-points, further k-points of its own for the field's response): 22 s on 16 vCPUs (AMD EPYC).", "pydefect, finite-size charge corrections, 12 runs: 2 s each on 4 vCPUs, summing to 24 s.", "Its runs, timed or not, include those on the perfect crystal, and the semilocal search for the defect's structures."]}}